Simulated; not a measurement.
{"formula": "Y5Ni2In4", "space_group": "Pbam", "property": "relaxed structure and formation energy", "method": {"name": "r²SCAN", "program": "dft", "known_error": "On alloys and other crystals with few anions or none in our tests, it missed measured formation enthalpies by 0.05 eV per atom and volumes by 1.5% on average. Its competing phases and elements may have used one too. Put on one zero, their energies agreed within 0.13 meV per atom in nine of ten, but about one magnetic run in fifty ended in another state."}, "notes": ["A learned potential took the relaxation's first steps, and DFT finished it. No distortion of lower symmetry was looked for, except any that an order of spins or orbitals brings, so the crystal may be unstable against one.", "The hull is built from a list of measured and predicted phases of these elements, in the same method. Most of those were relaxed by a learned potential and then loosely by DFT, which in a few left the potential's cell as it was.", "In our tests the cohesive energies of 22 transition metals missed by 0.4 eV per atom on average, and a compound carries its elements' errors in proportion.", "The states at the Fermi level are averaged over about 0.1 eV.", "A label such as Y1 counts that element's sites, in the structure's order.", "Our list of phases has no other structure of this formula, so none was compared."], "structure": {"cell": {"a": 7.958, "b": 17.893, "c": 3.608}, "sites": [["Y", "2a", 0, 0, 0], ["Y", "4g", 0.1151, 0.4129, 0], ["Y", "4g", 0.2428, 0.2216, 0], ["Ni", "4h", 0.0216, 0.3045, 0.5], ["In", "4h", 0.0744, 0.8473, 0.5], ["In", "4h", 0.2076, 0.5705, 0.5]], "relaxed_in": "r²SCAN", "before_relaxation": {"source": "a calculated one from the Materials Cloud three-dimensional crystals database, as copied in the data set Massive Atomic Diversity", "space_group": "Pbam", "cell": {"a": 7.859, "b": 17.706, "c": 3.564}, "sites": [["Y", "2a", 0, 0, 0], ["Y", "4g", 0.1164, 0.4132, 0], ["Y", "4g", 0.2449, 0.2216, 0], ["Ni", "4h", 0.0241, 0.3044, 0.5], ["In", "4h", 0.0725, 0.8478, 0.5], ["In", "4h", 0.2074, 0.5703, 0.5]]}}, "values": {"formation_energy_eV_per_atom": -0.605, "energy_above_hull_meV_per_atom": 3, "cohesive_energy_eV_per_atom": 4.2, "band_gap_eV": 0.0, "states_at_fermi_level_per_eV_per_atom": 0.61, "unenhanced_sommerfeld_coefficient_mJ_per_K2_per_mol_of_atoms": 1.43, "density_g_per_cm3": 6.6, "volume_Å3_per_atom": 23.35, "magnetic_order": "none", "dimensions_of_bonding": 3, "is_polar": false, "nearest_neighbours_Å": {"Y–Ni": 2.75, "Ni–In": 2.82, "Y–In": 3.15}, "neighbours": {"Y1": "8 In (4 at 3.20 and 4 at 3.33 Å) and 4 Y (2 at 3.44 and 2 at 3.61 Å) [cuboctahedron]", "Y2": "2 Ni at 2.75 Å (82° apart), 6 In (2 at 3.15, 2 at 3.28 and 2 at 3.43 Å) and 5 Y at 3.44 to 3.62 Å", "Y3": "4 Ni (2 at 2.90 and 2 at 2.92 Å), 6 In (2 at 3.23, 2 at 3.27 and 2 at 3.34 Å) and 3 Y (1 at 3.57 and 2 at 3.61 Å)", "Ni": "6 Y (2 at 2.75, 2 at 2.90 and 2 at 2.92 Å) and 3 In (1 at 2.82, 1 at 2.89 and 1 at 3.31 Å)", "In1": "2 Ni at 2.82 and 3.31 Å, 8 Y at 3.23 to 3.34 Å and 3 In (1 at 3.27 and 2 at 3.61 Å)", "In2": "1 Ni at 2.89 Å, 8 Y at 3.15 to 3.43 Å and 3 In (1 at 3.27 and 2 at 3.61 Å) [distorted anticuboctahedron]"}, "shortest_distances_of_other_pairs_Å": {"Ni–Ni": 3.61}, "lowest_mixture_of_other_formulas": [{"formula": "Y11Ni4In9", "space_group": "Cmmm", "share_of_atoms": 0.935, "formation_energy_eV_per_atom": -0.612, "structure_is_from": "the Materials Project"}, {"formula": "Y2Ni2In", "space_group": "Cmmm", "share_of_atoms": 0.065, "formation_energy_eV_per_atom": -0.537, "structure_is_from": "the Materials Project"}], "energy_above_that_mixture_meV_per_atom": 3}, "notes_on_the_results": {"notes": ["The formation energy is relative to hcp Y (ferromagnetic in r²SCAN, unlike the real metal; the moments lower it by about 40 meV per atom), ferromagnetic fcc Ni and tetragonal In.", "The relaxed crystal is itself among the listed phases, one built by analogy with a form of Tb₅Ni₂In₄.", "No lower state came from starting with parallel or opposed spins."]}, "run_times": {"relaxation_and_ground_state": ["The learned potential PET-OMat, first guess at the structure, which DFT may not use (22 atoms): 11 s on 4 vCPUs (AMD EPYC).", "r²SCAN single point, 4 runs (22 atoms): from 28 s (60 k-points, light settings) to 59 s (20 k-points, spin-polarised) on 4 vCPUs (AMD EPYC), summing to 2.5 min.", "r²SCAN single point, 8 runs: from 13 s (22 atoms, 180 k-points) to 84 s (44 atoms, 40 k-points, spin-polarised, light settings) on 16 vCPUs (AMD EPYC), summing to 5.2 min.", "r²SCAN relaxation (22 atoms, 96 k-points, 5 steps): 29 s on 16 vCPUs (AMD EPYC).", "r²SCAN single point with band energies (22 atoms, 96 k-points, bands at 118 k-points): 38 s on 16 vCPUs (AMD EPYC).", "Together these used 1.9 vCPU-hours."]}}